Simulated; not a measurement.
{"formula": "TiIrPtZn", "space_group": "F-43m", "property": "plasma frequency and Fermi velocity", "method": {"name": "r²SCAN", "program": "The DFT code and BoltzTraP2 26.3.1", "known_error": "In our tests on 28 metals, its plasma frequencies missed the measured ones by 13% in the median and were mostly too high, most of all in the magnets Fe and FeSn, at 1.7 and 2.6 times the measured."}, "notes": ["BoltzTraP2 interpolated the bands from 120 irreducible k-points. The sums over the Fermi surface are at 300 K, without spin–orbit coupling. The plasma frequency is Drude's, unscreened. All electrons are taken to have one mean free path λ, which isn't calculated. Correlations that make electrons heavier are left out."], "values": {"plasma_frequency_eV": 4.72, "rms_fermi_velocity_1e5_m_per_s": 3.96, "resistivity_times_mean_free_path_1e-16_ohm_m2": 9.44}, "structure": {"cell": {"a": 6.147}, "sites": [["Ti", "4a", 0, 0, 0], ["Ir", "4c", 0.25, 0.25, 0.25], ["Pt", "4d", 0.75, 0.75, 0.75], ["Zn", "4b", 0.5, 0.5, 0.5]], "relaxed_in": "r²SCAN", "starting_structure": "a calculated one from the Alexandria database"}, "ground_state": {"method": "r²SCAN", "program": "dft", "energy_above_hull_meV_per_atom": 103, "magnetic_order": "none"}, "notes_on_the_results": {"notes": ["On their own k-mesh, these sums have 0.79 states per eV and atom at the Fermi level."]}, "run_times": {"this_property": ["r²SCAN single point with band energies, 3 runs (4 atoms, 9×9×9 k-mesh): from 8 s (bands at 56 k-points) to 24 s (bands at 320 k-points) on 4 vCPUs (Intel Xeon), summing to 51 s.", "BoltzTraP2, band interpolation and Boltzmann transport, 2 runs (4 atoms, 3 bands): 4 s (56 irreducible k-points) and 4 s (120 irreducible k-points) on 4 vCPUs (AMD EPYC).", "Together these used 3.9 vCPU-minutes."]}}